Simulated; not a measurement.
{"formula": "Tl2Te", "space_group": "C2/c", "property": "relaxed structure and ground state", "method": {"name": "PBEsol", "program": "dft", "in_general": "The crystal is relaxed with density functional theory in a plane-wave PAW code, using PBEsol, a GGA functional, with spin. DFT starts from a learned potential's guess (PET-MAD or PET-OMat) where that lies near the starting structure, and from the starting structure too where the guess goes far. A few collinear magnetic orders are tried wherever a moment survives, and the relaxation keeps the starting symmetry unless such an order lowers it. All this is at 0 K, for perfectly ordered crystals, without zero-point energy, spin–orbit coupling, a Hubbard U or long-range dispersion forces.", "caveats": ["Spin–orbit coupling, which is left out, may narrow or close this gap. In our tests on 202 insulators with thallium, pooled over methods from PBE and r²SCAN to hybrids and G₀W₀, it took 0.15 eV off the gap in the median, and up to 1.0."]}, "values": {"volume_Å3_per_atom": 32.02, "density_g_per_cm3": 9.27, "formation_energy_eV_per_atom": -0.244, "band_gap_eV": 0.3, "least_direct_gap_eV": 0.4, "magnetic_order": "none"}, "structure": {"cell": {"a": 15.632, "b": 8.885, "c": 30.926, "beta": 100.25}, "sites": [["Tl", "8f", 0.0075, 0.2347, 0.1442], ["Tl", "8f", 0.0399, 0.2661, 0.8082], ["Tl", "8f", 0.0857, 0.0972, 0.5863], ["Tl", "8f", 0.0814, 0.4141, 0.9298], ["Tl", "8f", 0.1051, 0.4367, 0.2398], ["Tl", "8f", 0.1347, 0.4725, 0.0371], ["Tl", "8f", 0.1427, 0.0782, 0.0003], ["Tl", "8f", 0.1475, 0.0488, 0.6956], ["Tl", "8f", 0.1956, 0.0933, 0.3121], ["Tl", "8f", 0.2114, 0.2357, 0.438], ["Tl", "8f", 0.2199, 0.2373, 0.1207], ["Te", "4e", 0, 0.0979, 0.25], ["Te", "8f", 0.0334, 0.2453, 0.4832], ["Te", "8f", 0.1029, 0.4188, 0.6299], ["Te", "8f", 0.1123, 0.0677, 0.8947], ["Te", "8f", 0.161, 0.4308, 0.3519], ["Te", "8f", 0.2315, 0.2552, 0.774]], "relaxed_in": "PBEsol", "starting_structure": "a measured one from the Crystallography Open Database", "before_relaxation": {"space_group": "C2/c", "cell": {"a": 15.662, "b": 8.987, "c": 31.196, "beta": 100.76}, "sites": [["Tl", "8f", 0.0086, 0.2388, 0.1425], ["Tl", "8f", 0.0395, 0.2594, 0.8078], ["Tl", "8f", 0.083, 0.0902, 0.5849], ["Tl", "8f", 0.083, 0.4103, 0.9298], ["Tl", "8f", 0.1055, 0.4425, 0.2383], ["Tl", "8f", 0.1348, 0.4749, 0.036], ["Tl", "8f", 0.1456, 0.0757, 0.0003], ["Tl", "8f", 0.1486, 0.0452, 0.695], ["Tl", "8f", 0.195, 0.0964, 0.3124], ["Tl", "8f", 0.2144, 0.2439, 0.4379], ["Tl", "8f", 0.2205, 0.2372, 0.1204], ["Te", "4e", 0, 0.0988, 0.25], ["Te", "8f", 0.0317, 0.2437, 0.4825], ["Te", "8f", 0.1048, 0.41, 0.6284], ["Te", "8f", 0.1131, 0.0634, 0.895], ["Te", "8f", 0.1584, 0.434, 0.3511], ["Te", "8f", 0.2307, 0.2498, 0.774]]}}, "measured": ["Measured at 293 K: a = 15.662 Å, b = 8.987 Å, c = 31.196 Å and β = 100.76° (Černý et al., Acta Crystallographica C, 2002; COD 2012689). The relaxed volume is 2.0% smaller. In the measured cell, the relaxed fractional coordinates put every atom within 0.10 Å of its measured place."], "notes_on_the_results": {"notes": ["Relaxed Tl₂Te: space group C2/c, 66 atoms in the primitive cell, 32.02 Å³ per atom, 9.27 g/cm³", "Neighbours: Tl1 has 5 Te at 3.18 to 3.88 Å and 7 Tl at 3.52 to 3.97 Å [1 more Te at 4.40 Å]. Tl2 and Tl5 have 5 Te at 3.16 to 3.70 Å and 4 Tl at 3.45 to 3.64 Å. Tl3 has 3 Te (1 at 3.15, 1 at 3.26 and 1 at 3.41 Å) and 6 Tl at 3.34 to 3.81 Å [2 more Te at 3.99 to 4.09 Å]. Tl4 has 5 Te at 3.13 to 3.80 Å and 8 Tl at 3.31 to 3.97 Å. Tl6 and Tl10 have 3 Te at 3.15 to 3.33 Å and 4 Tl at 3.31 to 3.70 Å. Tl7 has 3 Te (1 at 3.22, 1 at 3.25 and 1 at 3.34 Å) and 4 Tl at 3.34 to 3.72 Å. Tl8 has 4 Te at 3.14 to 3.57 Å and 5 Tl at 3.37 to 3.77 Å [1 more Te at 3.86 Å]. Tl9 has 6 Te at 3.31 to 3.40 Å and 6 Tl at 3.77 to 4.00 Å [TlTe₆ octahedron]. Tl11 has 4 Te at 3.21 to 3.60 Å and 4 Tl at 3.41 to 3.75 Å. Te1 has 10 Tl at 3.31 to 3.70 Å. Te2 has 10 Tl at 3.25 to 3.99 Å. Te3 has 8 Tl at 3.13 to 3.63 Å. Te4 and Te6 have 8 Tl at 3.14 to 3.43 Å. Te5 has 8 Tl at 3.16 to 3.57 Å.", "DFT ends in this structure both from the starting structure and from a learned potential's guess.", "Formation energy: −0.244 eV per atom, from hcp Tl (space group P6_3/mmc) and trigonal Te (space group P3_121).", "Magnetism: no moments survive from a start with parallel spins.", "Band gap (PBEsol): 0.30 eV, indirect, from Γ to a point near k = (0.97, 0.06, 0.11). The least direct gap is 0.40 eV, at a point near k = (0, 0.04, 0). Spin–orbit coupling, which is left out, may narrow or close this gap. In our tests on 202 insulators with thallium, pooled over methods from PBE and r²SCAN to hybrids and G₀W₀, it took 0.15 eV off the gap in the median, and up to 1.0. Here k is in the reciprocal axes of the conventional cell."]}, "run_times": {"this_calculation": ["The learned potential PET-MAD, first guess at the structure, which DFT may not use (66 atoms): 12 s on 4 vCPUs (Intel Xeon).", "PBEsol single point, 4 runs (66 atoms, 9 k-points): from 11 s (light settings) to 1.9 min (spin-polarised) on 16 vCPUs, summing to 2.9 min.", "PBEsol relaxation, 3 runs (66 atoms): from 31 s (9 k-points, 4 steps) to 93 s (25 k-points, 2 steps) on 16 vCPUs, summing to 3.4 min.", "PBEsol single point with band energies, 5 runs (66 atoms, 12 k-points): from 40 s (bands at 15 k-points) to 4.7 min (bands at 48 k-points) on 16 vCPUs, summing to 10 min.", "Together these used 4.5 vCPU-hours."]}}